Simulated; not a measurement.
{"formula": "ThRu2Si2", "space_group": "I4/mmm", "property": "dilute substitutional solute", "of": {"solute": "Sb"}, "method": {"name": "r²SCAN supercell, relaxed in a fixed cell and corrected for its strain", "program": "dft", "known_error": "In pure non-magnetic metals, plain r²SCAN missed 22 measured heats of solution by 0.13 eV on average and up to 0.5, 32 changes of volume by 0.6 Å³ and up to 3.8, with transition metals' the worst, and 18 bindings with a vacancy by 0.07 eV and up to 0.2, and all three heats at saturation were 0.3 to 0.7 eV too high; no compound was checked."}, "notes": ["One atom of Sb took the place of one of Si or Th or Ru in a supercell of 50 atoms that repeats every 9.4 Å, and the atoms were relaxed in the fixed cell. Each of three unlike sites was calculated.", "The values leave out spin–orbit coupling."], "caution": "Some of these results are doubtful; see the notes after them.", "structure": {"cell": {"a": 4.209, "c": 9.744}, "sites": [["Th", "2a", 0, 0, 0], ["Ru", "4d", 0, 0.5, 0.25], ["Si", "4e", 0, 0, 0.3664]], "relaxed_in": "r²SCAN", "starting_structure": "a calculated one from the Materials Project"}, "values": {"replaces": "Si", "heat_of_solution_from_its_element_eV": -0.59, "chemical_potential_of_the_replaced_atom_for_that_heat_from_its_element_eV": -1.94, "heat_of_solution_at_saturation_eV": 0.39, "change_of_volume_Å3_per_solute_atom": 8.9}, "ground_state": {"method": "r²SCAN", "program": "dft", "energy_above_hull_meV_per_atom": 0, "magnetic_order": "none"}, "notes_on_the_results": {"notes": ["Its heat of solution on Si is −0.59 eV, counted from rhombohedral Sb (space group R-3m), so dissolving it gives off heat. That is for the growth of the host that favours the solute most, with a chemical potential, counted from the element at 0 K, of −1.94 eV for Si, in equilibrium with elemental Ru and solid ThRu from the Materials Project. The heat would be 1.29 eV on Th and 2.18 eV on Ru, in the growth that favours each. So those differences needn't be site preferences. The Sb prefers the site of Si to that of Th by 3.12 eV where the host is grown poorest in Si, the site of Si to that of Th by 1.26 eV where it is poorest in Th, and the site of Si to that of Th by 1.07 eV where it is poorest in Ru. At saturation the heat on Si is 0.39 eV, with chemical potentials, counted from the elements at 0 K, of −0.38 eV for Sb and −1.34 eV for Si, in equilibrium with solid RuSb₂ from the Materials Project and solid Th₄Ru₇Sb₆ from Alexandria. That heat depends on how stable solid Th₄Ru₇Sb₆ really is, for which only a predicted structure was used. The higher the heat at saturation, the less dissolves.", "With the Sb on Si, relaxing moves the nearest atoms: 4 Ru by 0.09 Å outwards; 1 Si by 0.17 Å outwards. The Sb ends 0.16 Å off the site, and as nearest neighbours has 4 Ru at 2.56 Å and 1 Si at 2.62 Å. By the cell's stress and the host's bulk modulus, each atom of Sb would swell the crystal by 8.9 Å³, or 52% of a mean atom's volume. For the fixed cell's strain, 0.04 eV has been taken off its energy there. This state has no moments, and no run started with one on the solute.", "On Th the Sb would change the volume by −2.6 Å³, and has 8 Ru at 2.86 to 3.53 Å and 10 Si at 3.15 to 3.97 Å. On Ru it would change the volume by +7.1 Å³, and has 4 Si at 2.64 Å and 4 Ru at 2.94 Å.", "No site between the atoms was calculated. Each cell was relaxed again after the Sb had been pushed 0.3 Å off its place, so that no symmetry could hold it. That lowered the cell's energy by 0.08 eV for the lone Sb on Th, and the results above are for that form. A lower form may still have been missed. Zero-point motion and the entropy of vibrations are left out."]}, "run_times": {"this_property": ["Choice of a supercell: 2 s on 16 vCPUs (Intel Xeon).", "r²SCAN single point, 3 runs (5 atoms, 1,800 k-points): 80 to 92 s each on 4 vCPUs (Intel Xeon), summing to 4.3 min.", "r²SCAN single point, 8 runs (50 atoms): from 45 s (18 k-points, spin-polarised) to 7.1 min (180 k-points) on 16 vCPUs, summing to 19 min.", "r²SCAN relaxation in a fixed cell, 10 runs (50 atoms, 18 k-points): from 23 s (5 steps) to 86 s (4 steps) on 16 vCPUs, summing to 6.9 min.", "Together these used 7.2 vCPU-hours.", "Its runs, timed or not, include those on the perfect crystal, but not any shared ones behind its elements' energies and its competing phases."]}}